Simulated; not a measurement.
{"formula": "NH4Br", "space_group": "P-43m", "property": "relaxed structure and formation energy", "method": {"name": "r²SCAN+rVV10", "program": "dft", "known_error": "On molecular and organic crystals with hydrogen in our tests, none with a Hubbard U, it put 14 formation energies 0.1 eV per atom below their measured enthalpies, and made volumes 5% too small, on average. Its competing phases and elements may have used any of our builds. Put on one zero, their energies agreed within 0.13 meV per atom in nine of ten, but about one magnetic run in fifty ended in another state."}, "notes": ["A learned potential took the relaxation's first steps, and DFT finished it. No distortion of lower symmetry was looked for, except any that an order of spins or orbitals brings, so the crystal may be unstable against one.", "The hull is built from a list of measured and predicted phases of these elements, in the same method. Most of those were relaxed by a learned potential and then loosely by DFT, which in a few left the potential's cell as it was.", "The formation energy leaves out zero-point energy, which matters with so much hydrogen, and in our tests those of compounds rich in N–H bonds lay 0.06 to 0.19 eV per atom below their measured enthalpies.", "The cohesive energy is relative to free atoms, and not to free molecules.", "In a crystal of molecules, the gap in r²SCAN+rVV10 was typically 35 to 45% narrower than by G₀W₀ in our tests."], "structure": {"cell": {"a": 3.985}, "sites": [["N", "1a", 0, 0, 0], ["H", "4e", 0.1496, 0.1496, 0.1496], ["Br", "1b", 0.5, 0.5, 0.5]], "relaxed_in": "r²SCAN+rVV10", "before_relaxation": {"source": "a measured one, of the deuterated compound, from the Crystallography Open Database", "space_group": "P-43m", "cell": {"a": 4}, "sites": [["N", "1a", 0, 0, 0], ["H", "4e", 0.148, 0.148, 0.148], ["Br", "1b", 0.5, 0.5, 0.5]]}}, "values": {"formation_energy_eV_per_atom": -0.6, "energy_above_hull_meV_per_atom": 0, "cohesive_energy_eV_per_atom": 3.2, "band_gap_eV": 4.8, "gap_is_direct": false, "least_direct_gap_eV": 4.87, "density_g_per_cm3": 2.57, "volume_Å3_per_atom": 10.55, "magnetic_order": "none", "dimensions_of_bonding": 0, "is_polar": false, "nearest_neighbours_Å": {"N–H": 1.03, "H–Br": 2.42}, "neighbours": {"N": "4 H at 1.03 Å", "H": "1 N at 1.03 Å, facing 1 Br at 2.42 Å (N–H···Br 180°)", "Br": "4 H at 2.42 Å"}, "lowest_mixture_of_other_formulas": [{"formula": "N2H7Br", "space_group": "Pbcn", "share_of_atoms": 0.556, "formation_energy_eV_per_atom": -0.499, "structure_is_from": "OQMD"}, {"formula": "NH4(HBr)Br", "space_group": "Imm2", "share_of_atoms": 0.444, "formation_energy_eV_per_atom": -0.507, "structure_is_from": "Alexandria"}], "energy_above_that_mixture_meV_per_atom": -97}, "measured": ["Measured at an unlisted temperature: a = 4.000 Å (Levy and Peterson, Journal of the American Chemical Society, 1953; COD 1008127). That crystal had deuterium in place of hydrogen. The relaxed volume is 1.1% smaller. In the measured cell, the relaxed fractional coordinates put every atom within 0.02 Å of its measured place.", "Measured on NH4Br (solid, Pm-3m): density 2.4373 g/cm³ (280 K, cubic).", "Measured on NH4Br (solid, Pm-3m): density 2.429 g/cm³ (298 K, cubic).", "Measured on NH4Br (solid, Pm-3m): density 2.43 g/cm³ (298 K).", "Measured on NH4Br (solid, Pm-3m): formation enthalpy -270.8 kJ/mol (298 K).", "Measured on NH4Br (solid, Pm-3m): formation enthalpy -0.4678 eV/atom (298 K).", "Measured on NH4Br (solid, Pm-3m): formation enthalpy -270.8 kJ/mol, or -0.4678 eV/atom (298 K).", "Measured: volume 10.67 Å³/atom (diffraction)."], "notes_on_the_results": {"notes": ["The strongest bonds, judged by their lengths, form separate NH₄ groups and single Br atoms, and the shortest contact between those is H–Br at 2.42 Å. Between atoms other than H it is N–Br at 3.45 Å.", "The formation energy is relative to N₂ molecules, H₂ molecules and solid Br₂.", "Another structure of this formula, one from the Materials Project in space group P4/nmm, lies 1 meV per atom above the crystal, which counts as a tie, and its volume is about 2% larger.", "The relaxed crystal is itself among the listed phases, one from the Materials Project, and the Materials Project or the COD lists a sample in its space group.", "No moments survive from a start with parallel spins.", "The band gap is indirect, from M to Γ. The least direct gap lies at Γ."]}, "run_times": {"relaxation_and_ground_state": ["r²SCAN+rVV10 single point (6 atoms, 128 k-points, spin-polarised): 6 s on 4 vCPUs (AMD EPYC).", "r²SCAN+rVV10 relaxation, 2 runs (6 atoms): 7 s (128 k-points, 6 steps) and 7 s (686 k-points, 2 steps) on 4 vCPUs (AMD EPYC).", "r²SCAN+rVV10 single point with band energies, 2 runs (6 atoms, 128 k-points): 3 s (bands at 45 k-points) and 4 s (bands at 6 k-points) on 4 vCPUs (AMD EPYC).", "Together these used 1.8 vCPU-minutes."]}}